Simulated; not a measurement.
{"formula": "La2CoRuSi2", "space_group": "P-4m2", "property": "magnetic ground state among collinear orders", "method": {"name": "r²SCAN", "program": "dft", "known_error": "On metals of V to Ni other than oxides and halides in our tests, it told rightly whether a magnet has a net moment or is an antiferromagnet in 82 of 96, made strong magnets' net moments 14% too large on average, and gave moments to 13 of 22 that have no magnetic order. Its competing phases and elements may have used any of our builds. Put on one zero, their energies agreed within 0.13 meV per atom in nine of ten, but about one magnetic run in fifty ended in another state."}, "notes": ["r²SCAN puts the magnetic metals Cr, Fe and Co too low in energy beside many of their compounds, so one that has been made can seem unstable, most of all where that element is among its competing phases."], "structure": {"cell": {"a": 4.1, "c": 7.403}, "sites": [["La", "2g", 0, 0.5, 0.3112], ["Co", "1a", 0, 0, 0], ["Ru", "1b", 0.5, 0.5, 0], ["Si", "2g", 0, 0.5, 0.8385]], "relaxed_in": "r²SCAN", "starting_structure": "a calculated one from the Open Quantum Materials Database"}, "values": {"magnetic_order": "none", "kind_of_order_is_decided_in_this_method": true, "net_moment_μB_per_formula_unit": 0.0}, "ground_state": {"method": "r²SCAN", "program": "dft", "energy_above_hull_meV_per_atom": 8}, "notes_on_the_results": {"notes": ["No lower state came from starting with parallel spins."]}}